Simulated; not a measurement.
{"formula": "MgBe2S3", "space_group": "Cc", "property": "point defect", "of": {"defect": "Mg on Be's site", "site": ["Be", "4a", 0.4956, 0.243, 0.9931]}, "method": {"name": "HSE06 supercell at one k-point, with the atoms held where r²SCAN left them after a search in PBEsol, and corrected for its size", "program": "VASP 6.6.1, with our DFT code for the band gap and the permittivities, and pydefect 0.10.1 for the correction", "known_error": "This sort of defect wasn't checked systematically, but donors' levels deeper than 0.1 eV were 0.3 eV from measured ones on average, and anion vacancies' 0.5 eV; it binds localised holes less deeply than our study in r²SCAN, by up to 2 eV in the widest gaps."}, "notes": ["An electron that might trap itself beside it wasn't sought. Only the nearest neighbours are listed, so longer bonds may be left out.", "The remaining notes are on the crystal's structure and ground state.", "The gap in r²SCAN is typically 20 to 30% too narrow, by our tests."], "caution": "Some of these results are doubtful; see the notes after them.", "values": {"host_band_gap_eV": 4.12, "stable_charges": [0], "transition_levels": []}, "structure": {"cell": {"a": 6.264, "b": 10.977, "c": 6.203, "beta": 108.31}, "sites": [["Mg", "4a", 0, 0.0883, 0], ["Be", "4a", 0.0028, 0.4168, 0.994], ["Be", "4a", 0.4956, 0.243, 0.9931], ["S", "4a", 0.3538, 0.3978, 0.0944], ["S", "4a", 0.3583, 0.2302, 0.627], ["S", "4a", 0.4072, 0.0803, 0.1303]], "relaxed_in": "r²SCAN", "starting_structure": "a calculated one from the Alexandria database"}, "ground_state": {"method": "r²SCAN", "program": "our DFT code", "energy_above_hull_meV_per_atom": 66, "magnetic_order": "none"}, "notes_on_the_results": {"notes": ["Charges from +2 to −2 were calculated, in a supercell of 48 atoms whose images lie 9.5 Å apart. There, at one mean-value k-point, away from Γ, VASP relaxed 19 defect structures with PBEsol, and then, with r²SCAN, the best at each charge that the defect held. A relaxation stops, often at its first step in the second functional, once it is predicted to gain under 4 meV more in the first or 8 meV in the second, and that gain is counted. One that runs out of steps may have up to 50 meV left. The size correction (after Kumagai and Oba) uses a static permittivity of 7.2 to 7.5 by axis. Of two sites it is on the one that is lowest at a charge of 0, by 0.17 eV in PBEsol. Its other charges were started only there, and on another site its levels may differ.", "VASP then ran HSE06 on two of the defect's structures and on the perfect cell, with the atoms held. Those are the states that were stable in r²SCAN or might become so, and the hybrid hasn't tested any other charge. The valence-band top is the perfect cell's highest level, moved by r²SCAN's step from its k-point to the true top, and the gap of 4.1 eV is HSE06's by our DFT code.", "The defect is neutral at every Fermi level, with no level found in the gap. No positive state was found to be stable in the gap. No negative state was found to be stable in the gap.", "Counting from the valence-band top, the study from r²SCAN's energies, in the same gap, has (+1/0) at 0.07 eV. That study's energy at a charge of +1 isn't plain r²SCAN's, whose self-interaction tends to spread a carrier. The trapped hole's energy is taken from its orbital, as calculated in the same structure without that carrier.", "At a charge of 0, it has 4 S at 2.34 to 2.38 Å, where Be had 4 S at 2.10 to 2.18 Å.", "In HSE06 some of the charge is in a band at a charge of +1, so that state is left out.", "HSE06 often makes so wide a gap too narrow, by a few tenths of an eV or, in the widest, by over 2 eV, so levels may lie further from one edge or both than is given, and one just inside the true gap may be missed."]}, "run_times": {"this_property": ["Our DFT code, r²SCAN single point (12 atoms, 60 k-points): 6 s on 4 vCPUs (AMD EPYC).", "Our DFT code, HSE06 single point with band energies (12 atoms, 3×3×3 k-mesh, bands at 2 k-points): 29 s on 16 vCPUs (AMD EPYC).", "Our DFT code, r²SCAN single point with band energies (12 atoms, 108 k-points, bands at 4 k-points): 7 s on 16 vCPUs (Intel Xeon).", "Our DFT code, r²SCAN DFPT Γ-point phonons, permittivity and Born charges with their ground state (12 atoms, 60 k-points, further k-points of its own for the field's response): 31 s on 16 vCPUs (Intel Xeon).", "pydefect, finite-size charge corrections, 24 runs: 2 to 3 s each on 4 vCPUs, summing to 49 s.", "Its runs, timed or not, include those on the perfect crystal, and the semilocal search for the defect's structures."]}}